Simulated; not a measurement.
{"formula": "Y4Si2O7S3", "space_group": "I4_1/amd", "property": "relaxed structure and formation energy", "method": {"name": "r²SCAN", "program": "dft", "known_error": "On oxides and halides in our tests, it missed measured formation enthalpies by 0.07 eV per atom and volumes by 1% on average. Its competing phases and elements may have used any of our builds. Put on one zero, their energies agreed within 0.13 meV per atom in nine of ten, but about one magnetic run in fifty ended in another state."}, "notes": ["A learned potential took the relaxation's first steps, and DFT finished it. No distortion of lower symmetry was looked for, except any that an order of spins or orbitals brings, so the crystal may be unstable against one.", "The hull is built from a list of measured and predicted phases of these elements, in the same method. Most of those were relaxed by a learned potential and then loosely by DFT, which in a few left the potential's cell as it was.", "In our tests the cohesive energies of 22 transition metals missed by 0.4 eV per atom on average, and a compound carries its elements' errors in proportion.", "A label such as Y1 counts that element's sites, in the structure's order.", "Our list of phases has no other structure of this formula, so none was compared.", "The gap in r²SCAN is typically 20 to 30% too narrow, by our tests."], "structure": {"origin_choice": 2, "cell": {"a": 11.674, "c": 13.638}, "sites": [["Y", "16g", 0.1718, 0.4218, 0.875], ["Y", "16h", 0, 0.0136, 0.3409], ["Si", "16h", 0, 0.1249, 0.0961], ["O", "8e", 0, 0.25, 0.1482], ["O", "16h", 0, 0.0178, 0.1738], ["O", "32i", 0.1224, 0.1089, 0.0415], ["S", "4a", 0, 0.75, 0.125], ["S", "4b", 0, 0.25, 0.375], ["S", "16f", 0.3535, 0, 0]], "relaxed_in": "r²SCAN", "before_relaxation": {"source": "a measured one from the Crystallography Open Database", "space_group": "I4_1/amd", "origin_choice": 2, "cell": {"a": 11.671, "c": 13.587}, "sites": [["Y", "16g", 0.1736, 0.4236, 0.875], ["Y", "16h", 0, 0.0146, 0.3401], ["Si", "16h", 0, 0.1251, 0.0953], ["O", "8e", 0, 0.25, 0.1475], ["O", "16h", 0, 0.0169, 0.1724], ["O", "32i", 0.1224, 0.1097, 0.0402], ["S", "4a", 0, 0.75, 0.125], ["S", "4b", 0, 0.25, 0.375], ["S", "16f", 0.3533, 0, 0]]}}, "values": {"formation_energy_eV_per_atom": -3.17, "energy_above_hull_meV_per_atom": 0, "cohesive_energy_eV_per_atom": 6.58, "band_gap_eV": 2.97, "gap_is_direct": true, "least_direct_gap_eV": 2.97, "density_g_per_cm3": 4.43, "volume_Å3_per_atom": 14.52, "magnetic_order": "none", "dimensions_of_bonding": 3, "is_polar": false, "nearest_neighbours_Å": {"Si–O": 1.62, "Y–O": 2.28, "Y–S": 2.77}, "neighbours": {"Y1": "6 O (2 at 2.37, 2 at 2.39 and 2 at 2.53 Å) and 3 S (1 at 2.84 and 2 at 2.87 Å)", "Y2": "3 O (1 at 2.28 and 2 at 2.43 Å) and 5 S (2 at 2.77, 1 at 2.80 and 2 at 3.34 Å) [1 more O at 3.17 Å]", "Si": "4 O (3 at 1.62 and 1 at 1.64 Å) [SiO₄ tetrahedron, angles 102 to 123°]", "O1": "2 Si at 1.62 Å (128° apart)", "O2 and O3": "1 Si at 1.62 to 1.64 Å and 3 Y at 2.28 to 2.53 Å", "S1": "4 Y at 2.84 Å", "S2": "4 Y at 2.80 Å", "S3": "6 Y (2 at 2.77, 2 at 2.87 and 2 at 3.34 Å)"}, "shortest_distances_of_other_pairs_Å": {"Si–Si": 2.92, "Y–Si": 3.13, "Y–Y": 3.72}, "lowest_mixture_of_other_formulas": [{"formula": "Y2SiO4S", "space_group": "Pbcm", "share_of_atoms": 0.75, "formation_energy_eV_per_atom": -3.343, "structure_is_by_analogy": true}, {"formula": "Y2S3", "space_group": "Ia-3", "share_of_atoms": 0.156, "formation_energy_eV_per_atom": -2.408, "structure_is_by_analogy": true}, {"formula": "SiO2", "space_group": "P3_221", "share_of_atoms": 0.094, "formation_energy_eV_per_atom": -3.021, "structure_is_from": "the Materials Project"}], "energy_above_that_mixture_meV_per_atom": -3}, "measured": ["Measured at 100 K: a = 11.671 Å and c = 13.587 Å (Koscielski and Ibers, Acta Crystallographica E, 2011; COD 2229262). The relaxed volume is 0.4% larger. In the measured cell, the relaxed fractional coordinates put every atom within 0.03 Å of its measured place.", "Measured: band gap 3.6 eV (approximate).", "Measured on Y4S3(Si2O7) (phase not stated): density 4.451 g/cm³ (100 K, from X-ray cell).", "Measured on Y4S3(Si2O7) (phase not stated): density 4.451 g/cm³ (100 K, X-ray density).", "Measured: volume 14.46 Å³/atom (100 K, diffraction)."], "notes_on_the_results": {"notes": ["Through its 6 O and 3 S, Y1 shares faces with 6 Y, edges with 2 Y and 2 Si, and corners with 3 Y and 2 Si. Through its 3 O and 5 S, Y2 shares faces with 6 Y, an edge with 1 Y, and corners with 9 Y and 3 Si. Through its 4 O, Si shares edges with 2 Y, and corners with 5 Y and 1 Si (Si–O–Si 128°).", "The formation energy is relative to hcp Y (ferromagnetic in r²SCAN, unlike the real metal; the moments lower that metal by about 40 meV per Y atom), diamond Si, O₂ molecules and orthorhombic S₈.", "The Y₂S₃ in the mixture lies 9 meV per atom below a measured form, which is in space group P2_1/m (COD 4030479).", "The relaxed crystal is itself among the listed phases, one from the Materials Project, and the Materials Project or the COD lists a sample in its space group.", "No moments survive from a start with parallel spins.", "The band gap is direct, at Γ."]}, "run_times": {"relaxation_and_ground_state": ["The learned potential PET-MAD, first guess at the structure, which DFT may not use (64 atoms): 11 s on 4 vCPUs (Intel Xeon).", "r²SCAN single point, 2 runs (64 atoms): 21 s (75 k-points) and 27 s (16 k-points, spin-polarised) on 16 vCPUs (AMD EPYC).", "r²SCAN relaxation (64 atoms, 16 k-points, 5 steps): 25 s on 16 vCPUs (AMD EPYC).", "r²SCAN single point with band energies, 2 runs (64 atoms, 16 k-points): 15 s (bands at 3 k-points) and 40 s (bands at 32 k-points) on 16 vCPUs (AMD EPYC).", "Together these used 35 vCPU-minutes."]}}